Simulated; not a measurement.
{"formula": "Bi2ScAlO6", "space_group": "P2_1/c", "property": "Bader charges", "method": {"name": "r²SCAN, with Bader's analysis of the density", "program": "our DFT code", "known_error": "In our tests on over 100 crystals, our DFT code's and VASP's mean charges of an element differed by 0.01 e in the median, and by about 0.3 e at most, in perchlorates, where our DFT code's match a calculation with all the electrons."}, "notes": ["A Bader charge is not an oxidation state: in a salt it's usually smaller, and in an alloy it also counts how the atoms share the space.", "Our own script averages the atoms' charges, and gives any maximum of the density on a bond between two like atoms of a non-metal or metalloid to those atoms.", "The values leave out spin–orbit coupling.", "The remaining notes are on the crystal's structure and ground state.", "With spin–orbit coupling a gap in r²SCAN is usually too narrow, so it needn't be nearer the real one than the gap without."], "structure": {"cell": {"a": 5.446, "b": 5.612, "c": 9.506, "beta": 124.83}, "sites": [["Bi", "4e", 0.2433, 0.0428, 0.7508], ["Sc", "2a", 0, 0, 0], ["Al", "2d", 0.5, 0, 0.5], ["O", "4e", 0.1676, 0.1923, 0.4555], ["O", "4e", 0.2693, 0.7126, 0.456], ["O", "4e", 0.3513, 0.0238, 0.2615]], "relaxed_in": "r²SCAN", "starting_structure": "a calculated one from the Alexandria database"}, "values": {"mean_charges_e": {"Bi": 1.94, "Sc": 2.08, "Al": 2.59, "O": -1.42}, "mean_basin_volumes_Å3": {"Bi": 16.6, "Sc": 8.0, "Al": 3.3, "O": 12.5}}, "ground_state": {"method": "r²SCAN", "program": "our DFT code", "energy_above_hull_meV_per_atom": 65, "magnetic_order": "none"}, "notes_on_the_results": {"notes": ["The remaining notes are on the crystal's structure and ground state.", "Without spin–orbit coupling, a wide gap in r²SCAN of an oxide of Bi is typically within about 10% of the measured edge of absorption."]}, "run_times": {"this_property": ["Our DFT code, r²SCAN single point with Bader charges (20 atoms, 168 k-points): 10 s on 16 vCPUs (AMD EPYC)."]}}